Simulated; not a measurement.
{"material": "P6₃/mmc PtSb(10-10) on Im-3m Na(100)", "family": "joints between two conductors", "design": {"substrate": "Na", "film": "PtSb", "fit": 1}, "method": "One abrupt interface between two stoichiometric slabs in vacuum, at 0 K, with the film strained to the substrate. Indices are on the axes of each space group's standard setting. Each crystal was relaxed beforehand in r²SCAN+rVV10 in VASP. The learned potential PET-MAD ranked its faces and endings, and with D3 chose the arrangement, and but for magnetic metals and some other magnets set the film's thinning and inner displacements and each slab's far face, which DFT holds as they are. r²SCAN+rVV10 in our DFT code (PAW, 480 eV, dipole correction) relaxed up to 6 Å on each side of the interface, and the same atoms of each slab alone, for up to three pairs of endings. The values are those of the pair with the highest work of separation less the cost of its two cuts, which is the potential's less what the bare slabs gain in DFT.", "check_against_measurements": {"summary": "The works were compared with published values for 30 pairs. The 6 pairs of solid elements, whose values rest on estimated surface energies, were 0.27 J/m² off (root mean square), but the 24 of a metal on a carbide, nitride or boride, mostly measured as liquid drops and then raised by 28% (the median by which the solid metals' calculated surface energies exceed their liquids' measured surface tensions), were 1.3 J/m² too high on average, and their differences hardly beat predicting none (1.15 against 1.26 J/m²). The work functions of 41 faces, nearly all of elements, were 0.31 eV off, and 0.11 eV too low on average. Works between other compounds, and the distance, are unchecked. About a fifth of the library was added after this comparison: most of its magnets, ordered alloys and semimetals, every crystal of over 24 atoms, and those with Pr, Nd or a noble gas.", "properties": {"work of separation": {"bar": "missed, with an error in a change of 1.18 J/m², against a bar of 0.45 and 1.44 for predicting no change", "least_change_taken_as_resolved": "1.45 J/m²"}, "contact potential": {"bar": "missed, with an error in a change of 0.41 eV, against a bar of 0.30 and 0.82 for predicting no change", "least_change_taken_as_resolved": "0.45 eV"}}}, "warnings": ["Nothing tests how far the two crystals would react in time, or whether this interface could be grown. Other faces, endings or oxygen contents can give very different values."], "caution": "Some of these results are doubtful; see the notes after them.", "substrate": {"formula": "Na", "space_group": "Im-3m", "lattice_lengths_A": [4.183, 4.183, 4.183], "face": "(100)", "cells_in_the_ending": 1, "outer_planes_before_relaxing": "Na, Na at 2.1 Å", "bare_work_function_eV": 2.68}, "film": {"formula": "PtSb", "space_group": "P6_3/mmc", "lattice_lengths_A": [4.16, 4.16, 5.52], "face": "(10-10)", "cells_in_the_ending": 1, "outer_planes_before_relaxing": "Sb, Pt₂ at 1.2 Å, Sb at 2.4 Å", "on_the_relaxed_bare_face": "each element's outermost atom lies at a depth of 0.0 Å for Sb and 1.2 Å for Pt", "note": "The lattice lengths are the unstrained crystal's, and the bare levels the strained film's.", "bare_work_function_eV": 4.66}, "fit": "3 cells of PtSb(10-10) on 4 of Na(100), with [1-210] along [001], in 70.0 Å² and 72 atoms; the film is strained by +1.0% and +0.6% in the plane and −0.8% along its normal", "values": {"work_of_separation_J_per_m2": 1.29, "shortest_distance_across_A": 2.97, "contact_potential_eV": 1.98}, "standard_errors": {}, "definitions": {"work_of_separation_J_per_m2": "The energy to part the interface into two relaxed slabs, with the film still strained.", "shortest_distance_across_A": "The shortest distance between an atom of the substrate and one of the film.", "contact_potential_eV": "The film's work function less the substrate's, on the bare faces that join."}, "search": ["the learned potential PET-MAD, with D3's dispersion, relaxed 32 placings, and has a work of separation of 1.52 J/m² for this one", "PtSb ends, before relaxing and in one cell of its face, in Sb, Pt₂ at 1.2 Å, Sb at 2.4 Å"], "other_endings": [], "bonding": "shortest distance across 2.97 Å (Sb–Na, the film's atom first); contacts within 1.17 times their covalent radii and 0.7 Å of both atoms' shortest: Sb–Na 21.4 per nm² at 2.97–3.31 Å, Pt–Na 20.0 per nm² at 3.27–3.53 Å", "structure": {"cell_A": [[4.183, 0.0, 0.0], [0.0, 16.733, 0.0], [0.0, 0.0, 38.4]], "symbols": "Na Na Na Na Na Na Na Na Na Na Na Na Na Na Na Na Na Na Na Na Na Na Na Na Sb Pt Pt Sb Sb Pt Pt Sb Sb Pt Pt Sb Sb Pt Pt Sb Sb Pt Pt Sb Sb Pt Pt Sb Sb Pt Pt Sb Sb Pt Pt Sb Sb Pt Pt Sb Sb Pt Pt Sb Sb Pt Pt Sb Sb Pt Pt Sb", "substrate_atoms": 24, "positions_from_the_learned_potential_A": [[2.1, 2.1, 6.85], [0.0, 0.0, 9.01], [2.09, 2.09, 11.08], [0.07, 16.72, 13.72], [2.12, 2.57, 16.36], [0.03, 16.69, 17.72], [2.1, 6.28, 6.85], [0.0, 4.19, 9.01], [2.09, 6.28, 11.08], [4.15, 3.57, 13.28], [2.01, 5.81, 14.52], [0.01, 5.52, 17.69], [2.1, 10.46, 6.85], [0.0, 8.37, 9.01], [2.09, 10.46, 11.08], [4.16, 8.37, 13.26], [2.06, 10.88, 14.57], [2.12, 8.32, 16.64], [2.1, 14.65, 6.85], [0.0, 12.55, 9.01], [2.09, 14.64, 11.08], [4.16, 13.1, 13.26], [2.12, 14.11, 16.35], [0.01, 11.1, 17.68], [2.12, 5.52, 31.55], [0.03, 6.9, 30.35], [0.03, 4.14, 30.35], [2.12, 2.73, 29.34], [0.03, 5.52, 28.04], [2.12, 6.92, 26.9], [2.13, 4.12, 26.9], [0.03, 2.74, 25.73], [2.12, 5.52, 24.52], [0.03, 6.92, 23.35], [0.03, 4.13, 23.35], [2.13, 2.73, 22.19], [0.03, 5.51, 20.97], [2.12, 6.9, 19.85], [2.13, 4.14, 19.82], [0.03, 2.74, 18.69], [2.12, 16.68, 31.55], [0.03, 1.32, 30.35], [0.03, 15.29, 30.35], [2.12, 13.89, 29.34], [0.03, 16.68, 28.04], [2.12, 1.35, 26.9], [2.13, 15.28, 26.9], [0.03, 13.89, 25.73], [2.12, 16.68, 24.52], [0.03, 1.34, 23.34], [0.03, 15.29, 23.35], [2.12, 13.9, 22.18], [0.04, 16.68, 20.95], [2.13, 1.33, 19.8], [2.13, 15.3, 19.8], [0.04, 13.89, 18.69], [2.12, 11.1, 31.55], [0.03, 12.48, 30.35], [0.03, 9.71, 30.35], [2.12, 8.31, 29.34], [0.03, 11.1, 28.04], [2.12, 12.5, 26.9], [2.13, 9.7, 26.9], [0.03, 8.31, 25.73], [2.12, 11.1, 24.52], [0.03, 12.5, 23.35], [0.03, 9.71, 23.36], [2.12, 8.31, 22.21], [0.03, 11.12, 20.97], [2.13, 12.49, 19.81], [2.12, 9.73, 19.85], [0.03, 8.31, 18.79]], "relaxed_positions_A": [[2.1, 2.1, 6.85], [0.0, 0.0, 9.01], [2.09, 2.09, 11.08], [0.06, 16.71, 13.7], [2.12, 2.56, 16.32], [0.03, 16.69, 17.69], [2.1, 6.28, 6.85], [0.0, 4.19, 9.01], [2.09, 6.28, 11.08], [4.16, 3.56, 13.28], [2.04, 5.82, 14.54], [0.01, 5.52, 17.67], [2.1, 10.46, 6.85], [0.0, 8.37, 9.01], [2.09, 10.46, 11.08], [4.16, 8.36, 13.23], [2.06, 10.88, 14.58], [2.13, 8.32, 16.63], [2.1, 14.65, 6.85], [0.0, 12.55, 9.01], [2.09, 14.64, 11.08], [4.17, 13.12, 13.26], [2.12, 14.12, 16.32], [0.01, 11.11, 17.68], [2.12, 5.52, 31.57], [0.03, 6.9, 30.38], [0.03, 4.14, 30.38], [2.12, 2.73, 29.36], [0.03, 5.52, 28.06], [2.12, 6.93, 26.92], [2.13, 4.13, 26.92], [0.03, 2.74, 25.76], [2.12, 5.53, 24.54], [0.03, 6.92, 23.36], [0.03, 4.12, 23.36], [2.12, 2.73, 22.21], [0.03, 5.51, 20.99], [2.12, 6.89, 19.86], [2.12, 4.14, 19.83], [0.03, 2.74, 18.72], [2.12, 16.68, 31.57], [0.03, 1.33, 30.38], [0.03, 15.29, 30.38], [2.12, 13.89, 29.36], [0.03, 16.68, 28.06], [2.12, 1.35, 26.92], [2.13, 15.28, 26.92], [0.03, 13.89, 25.76], [2.12, 16.68, 24.54], [0.03, 1.34, 23.35], [0.03, 15.29, 23.35], [2.12, 13.9, 22.2], [0.03, 16.68, 20.96], [2.12, 1.33, 19.81], [2.12, 15.31, 19.8], [0.03, 13.89, 18.71], [2.12, 11.1, 31.57], [0.03, 12.48, 30.38], [0.03, 9.72, 30.38], [2.12, 8.31, 29.36], [0.03, 11.1, 28.06], [2.12, 12.5, 26.92], [2.13, 9.7, 26.92], [0.03, 8.31, 25.76], [2.12, 11.1, 24.54], [0.03, 12.51, 23.35], [0.03, 9.71, 23.36], [2.12, 8.31, 22.23], [0.03, 11.12, 20.99], [2.12, 12.49, 19.82], [2.12, 9.74, 19.86], [0.03, 8.32, 18.81]], "largest_force_eV_per_A": 0.027}, "notes_on_the_results": {"warnings": ["The joined cell has rearranged, moving an atom of Na in Na by 2.2 Å, and another search could end elsewhere.", "In the joined cell, through much of the slab of Na, some distances between neighbours have changed by about 0.5 Å beyond any strain, so it may no longer have the structure that is named."]}, "run_times": ["structure search with the learned potential PET-MAD and D3 (72 atoms): 146 s on 16 vCPUs (AMD EPYC).", "r²SCAN+rVV10 relaxation of a slab in our DFT code, 3 runs (24 to 72 atoms): 20 to 111 s each on 16 vCPUs (AMD EPYC).", "r²SCAN+rVV10 single point of a slab in our DFT code, 3 runs (24 to 72 atoms): 14 to 133 s each on 16 vCPUs (AMD EPYC)."]}